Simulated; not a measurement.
{"formula": "Cu2V2O7", "space_group": "C2/c", "property": "phonon spectrum", "method": {"name": "harmonic phonons by finite displacements in r²SCAN", "program": "The DFT code for the forces and phonopy 4.13 for the dynamical matrices, with our own scripts for the force constants, their interpolation and the sums", "known_error": "In our tests of r²SCAN on magnetic insulators, mostly with a U, the highest optical frequency at Γ, without any longitudinal shift, was typically 1% from the measured one and at worst 35% (17 crystals), and the entropy, which lacks the spins' part, up to 22% too low (4). Those tests had phonopy's usual interpolation, and not this one, which hasn't been tested against measurement. It's least sure for the softest sound waves, which it can make too stiff or too soft, and so for the displacements, above all in layers, chains or molecules."}, "notes": ["The force constants are from frozen waves at 6 distinct wavevectors, on a superlattice that is at least 11 Å across. One further wave was calculated apart, and the interpolation doesn't use it.", "The LO–TO splitting is from Born charges and ε∞ found by perturbation theory with PBEsol+U, on the crystal as relaxed in PBEsol+U, with a U of 7 eV on Cu and 2.4 eV on V, so the longitudinal modes and the highest frequency are less sure than the rest.", "The optical frequencies at Γ are without the shift of the longitudinal modes.", "The sums over the modes are given whether or not the crystal survives to each temperature, and leave out anharmonicity, thermal expansion and the spins' part.", "An instability between the calculated wavevectors could be missed, as could a weak one to a uniform strain.", "The Debye temperature is that of a Debye spectrum with the same mean frequency, and can lie far from the usual one, which rests on the sound waves.", "Wavevectors q are in the reciprocal axes of the conventional cell.", "The remaining notes are on the crystal's structure and ground state.", "r²SCAN can choose the wrong magnetic order, or give one to a crystal that really has none."], "caution": "The crystal's structure or ground state is in some doubt; see the notes after the results.", "values": {"has_imaginary_modes": false, "highest_frequency_cm-1": 1006, "optical_frequencies_at_gamma_cm-1": [65, 79, 80, 82, 88, 91, 101, 116, 117, 118, 146, 154, 165, 179, 182, 198, 202, 213, 219, 221, 222, 244, 255, 257, 262, 271, 278, 297, 298, 302, 306, 327, 349, 354, 357, 358, 370, 377, 378, 402, 410, 420, 422, 454, 485, 500, 503, 572, 574, 670, 708, 726, 755, 790, 833, 835, 845, 854, 884, 931, 937, 950, 967], "highest_longitudinal_frequency_at_gamma_cm-1": 1006, "frequencies_at_zone_boundary_cm-1": {"q = (0, 0, 1/2)": [44, 44, 62, 62, 75, 75, 96, 96, 109, 109, 117, 117, 123, 123, 150, 150, 166, 166, 193, 193, 226, 226, 229, 229, 246, 246, 256, 256, 279, 279, 307, 307, 308, 308, 336, 336, 356, 356, 357, 357, 377, 377, 398, 398, 428, 428, 473, 473, 501, 501, 573, 573, 686, 686, 764, 764, 838, 838, 845, 845, 877, 877, 934, 934, 967, 967], "q = (1, 0, 0)": [49, 61, 83, 85, 87, 88, 90, 96, 112, 114, 120, 122, 128, 146, 149, 167, 174, 183, 189, 202, 206, 210, 219, 227, 236, 246, 253, 271, 271, 276, 300, 309, 313, 321, 325, 330, 333, 344, 351, 371, 374, 396, 401, 410, 416, 420, 448, 482, 500, 504, 583, 589, 676, 733, 757, 768, 800, 820, 845, 846, 874, 887, 924, 940, 967, 976], "q = (1/2, 1/2, 0)": [59, 66, 73, 81, 87, 88, 89, 101, 108, 115, 127, 139, 142, 142, 152, 155, 159, 166, 167, 174, 215, 217, 232, 236, 244, 249, 257, 258, 284, 285, 303, 306, 308, 312, 319, 322, 342, 346, 358, 366, 384, 386, 400, 406, 409, 436, 469, 470, 504, 508, 576, 577, 697, 702, 751, 772, 803, 829, 843, 848, 849, 889, 940, 943, 963, 984], "q = (1/2, 1/2, 1/2)": [62, 63, 71, 81, 87, 91, 94, 101, 111, 114, 116, 125, 128, 136, 153, 158, 174, 178, 183, 189, 208, 214, 228, 236, 242, 254, 260, 260, 264, 280, 301, 303, 307, 311, 333, 340, 342, 342, 354, 364, 376, 381, 402, 404, 411, 428, 474, 478, 500, 505, 574, 578, 677, 729, 747, 796, 807, 809, 833, 849, 851, 891, 939, 944, 960, 985], "q = (1, 0, 1/2)": [71, 71, 82, 82, 86, 86, 100, 100, 114, 114, 118, 118, 145, 145, 152, 152, 164, 164, 194, 194, 205, 205, 224, 224, 250, 250, 257, 257, 281, 281, 307, 307, 314, 314, 323, 323, 346, 346, 352, 352, 383, 383, 407, 407, 413, 413, 473, 473, 498, 498, 586, 586, 698, 698, 772, 772, 812, 812, 839, 839, 884, 884, 931, 931, 973, 973]}, "dispersion_cm-1": {"(ζ, 0, 0)": {"ζ = 0": [0, 0, 0, 65, 80, 82, 88, 90, 91, 101, 117, 117, 118, 146, 165, 168, 179, 182, 198, 202, 213, 219, 221, 222, 244, 255, 257, 262, 271, 278, 298, 301, 305, 306, 331, 349, 354, 357, 359, 370, 377, 378, 402, 410, 420, 423, 454, 485, 500, 503, 573, 574, 708, 711, 726, 790, 833, 833, 845, 854, 884, 889, 931, 937, 956, 967], "ζ = 1/2*": [45, 46, 56, 73, 76, 82, 90, 90, 111, 113, 115, 129, 129, 139, 145, 166, 178, 192, 192, 200, 204, 210, 219, 226, 239, 244, 256, 264, 274, 288, 299, 302, 311, 313, 332, 336, 344, 351, 353, 366, 378, 396, 403, 406, 407, 430, 452, 483, 503, 503, 577, 577, 688, 717, 752, 791, 797, 831, 846, 854, 879, 883, 929, 937, 965, 967], "ζ = 1": [49, 61, 83, 85, 87, 88, 90, 96, 112, 114, 120, 122, 128, 146, 149, 167, 174, 183, 189, 202, 206, 210, 219, 227, 236, 246, 253, 271, 271, 276, 300, 309, 313, 321, 325, 330, 333, 344, 351, 371, 374, 396, 401, 410, 416, 420, 448, 482, 500, 504, 583, 589, 676, 733, 757, 768, 800, 820, 845, 846, 874, 887, 924, 940, 967, 976]}, "(0, ζ, 0)": {"ζ = 0": [0, 0, 0, 65, 79, 80, 82, 88, 91, 101, 116, 117, 118, 146, 154, 165, 179, 186, 198, 202, 219, 221, 221, 222, 244, 255, 257, 262, 271, 280, 297, 298, 302, 306, 327, 349, 354, 357, 358, 370, 378, 381, 402, 410, 422, 425, 454, 485, 500, 515, 573, 576, 670, 708, 730, 755, 790, 835, 845, 854, 871, 884, 931, 950, 967, 1006], "ζ = 1/2*": [45, 68, 75, 83, 83, 94, 94, 98, 100, 123, 124, 135, 143, 150, 152, 155, 163, 165, 168, 174, 208, 220, 234, 234, 241, 250, 259, 269, 269, 285, 293, 303, 309, 319, 321, 336, 339, 345, 360, 363, 379, 385, 394, 414, 421, 422, 469, 472, 503, 510, 579, 582, 673, 732, 734, 756, 806, 817, 837, 845, 875, 886, 935, 946, 959, 994], "ζ = 1": [49, 61, 83, 85, 87, 88, 90, 96, 112, 114, 120, 122, 128, 146, 149, 167, 174, 183, 189, 202, 206, 210, 219, 227, 236, 246, 253, 271, 271, 276, 300, 309, 313, 321, 325, 330, 333, 344, 351, 371, 374, 396, 401, 410, 416, 420, 448, 482, 500, 504, 583, 589, 676, 733, 757, 768, 800, 820, 845, 846, 874, 887, 924, 940, 967, 976]}, "(0, 0, ζ)": {"ζ = 0": [0, 0, 0, 65, 80, 82, 83, 88, 91, 101, 116, 117, 118, 146, 158, 165, 179, 182, 198, 202, 213, 220, 221, 222, 244, 255, 257, 262, 271, 278, 298, 301, 305, 306, 330, 349, 354, 357, 366, 370, 377, 378, 402, 410, 420, 425, 454, 485, 500, 503, 573, 574, 677, 708, 726, 790, 832, 833, 845, 854, 881, 884, 931, 937, 967, 976], "ζ = 1/4*": [23, 34, 58, 64, 68, 77, 89, 92, 99, 102, 112, 118, 118, 147, 153, 157, 173, 176, 195, 196, 216, 221, 228, 232, 241, 252, 257, 257, 268, 292, 297, 301, 305, 313, 328, 347, 351, 357, 362, 364, 379, 379, 399, 402, 426, 427, 460, 483, 500, 502, 573, 574, 679, 697, 741, 782, 834, 836, 843, 851, 878, 882, 932, 936, 966, 972], "ζ = 1/2": [44, 44, 62, 62, 75, 75, 96, 96, 109, 109, 117, 117, 123, 123, 150, 150, 166, 166, 193, 193, 226, 226, 229, 229, 246, 246, 256, 256, 279, 279, 307, 307, 308, 308, 336, 336, 356, 356, 357, 357, 377, 377, 398, 398, 428, 428, 473, 473, 501, 501, 573, 573, 686, 686, 764, 764, 838, 838, 845, 845, 877, 877, 934, 934, 967, 967]}}, "density_of_states": {"bin_width_cm-1": 100, "percent_of_modes": [11, 18, 16, 18, 9, 6, 2, 5, 9, 6, 0]}, "mean_frequency_cm-1": 386, "mean_frequency_by_element_cm-1": {"Cu": 199, "V": 407, "O": 433}, "debye_temperature_of_the_mean_frequency_K": 740, "widest_gap_cm-1": 81, "branch_groups": [{"branches": 46, "range_cm-1": [0, 438], "kinetic_energy_percent": {"O": 58, "Cu": 25, "V": 17}}, {"branches": 2, "range_cm-1": [448, 485], "kinetic_energy_percent": {"O": 87}}, {"branches": 2, "range_cm-1": [497, 515], "kinetic_energy_percent": {"O": 88, "Cu": 10}}, {"branches": 2, "range_cm-1": [572, 589], "kinetic_energy_percent": {"O": 55, "V": 44}}, {"branches": 10, "range_cm-1": [670, 915], "kinetic_energy_percent": {"O": 76, "V": 24}}, {"branches": 4, "range_cm-1": [924, 1006], "kinetic_energy_percent": {"O": 82, "V": 18}}], "zero_point_energy_meV_per_atom": 71.8, "vibrational_free_energy_meV_per_atom": {"50 K": 71, "100 K": 70, "200 K": 59, "298 K": 42, "600 K": -47, "1000 K": -219}, "vibrational_entropy_J_per_K_mol_atoms": {"50 K": 1.7, "100 K": 5.7, "200 K": 13.8, "298 K": 20.5, "600 K": 35.0, "1000 K": 47.0}, "isochoric_heat_capacity_J_per_K_mol_atoms": {"50 K": 3.5, "100 K": 8.4, "200 K": 14.9, "298 K": 18.4, "600 K": 22.7, "1000 K": 24.0}, "isochoric_specific_heat_at_298_K_J_per_g_K": 0.594, "mean_on_site_force_constant_N_per_m": {"Cu": 199, "V": 740, "O": 249}, "rms_displacement_along_one_axis_at_298_K_Å": {"Cu": 0.092, "V": 0.083, "O": 0.119}, "rms_displacement_along_one_axis_at_0_K_Å": {"Cu": 0.043, "V": 0.04, "O": 0.065}, "rms_displacement_by_axis_at_298_K_Å": {"Cu": {"a": 0.111, "b": 0.076, "c": 0.075}, "V": {"a": 0.095, "b": 0.08, "c": 0.07}, "O": {"a": 0.138, "b": 0.105, "c": 0.106}}}, "structure": {"cell": {"a": 7.75, "b": 7.95, "c": 10.088, "beta": 109.86}, "sites": [["Cu", "8f", 0.1889, 0.0714, 0.4855], ["V", "8f", 0.221, 0.2797, 0.7861], ["O", "4e", 0, 0.6304, 0.25], ["O", "8f", 0.1237, 0.0903, 0.1023], ["O", "8f", 0.2256, 0.0951, 0.8628], ["O", "8f", 0.2395, 0.2511, 0.3731]], "relaxed_in": "r²SCAN", "starting_structure": "a measured one from the Crystallography Open Database"}, "ground_state": {"method": "r²SCAN", "program": "dft", "energy_above_hull_meV_per_atom": 0, "magnetic_order": "antiferromagnetic"}, "notes_on_the_results": {"notes": ["For the interpolation, each force constant, apart from the dipoles' part, which is summed by Ewald's method, is shared among its pair's periodic images, with weights that fall as the seventh power of their distance, and the shares are then adjusted to meet Born and Huang's conditions of rotational invariance and zero stress. That leaves the modes at the superlattice's own wavevectors as they were calculated.", "Calculated apart, the lowest mode is 21 cm⁻¹ at q = (0, 1/4, 0), where the interpolation gives 24.", "The zone's boundary is listed only where a wave doubles the cell. The softest mode there has 40% of its kinetic energy on Cu, 32% on O and 27% on V, and moves the atoms mostly along a. O moves furthest.", "The forces are those of its calculated antiferromagnetic order at 0 K.", "The dispersion's lines are in the reciprocal axes of the conventional cell, and run from Γ up to the wave that doubles the primitive cell. A point with * is interpolated, which is least sure for the lowest branches, and can make a real mode imaginary, or an imaginary one real. At ζ = 0 the longitudinal modes have their shift for that direction.", "The remaining notes are on the crystal's structure and ground state.", "Without a U, the gap in r²SCAN of a compound with moments on an open d shell can be several times too narrow."]}, "run_times": {"this_property": ["r²SCAN single point, 170 runs (spin-polarised): from 34 s (22 atoms, 96 k-points) to 10 min (176 atoms, 12 k-points) on 16 vCPUs, summing to 5.7 h.", "PBEsol+U single point, 4 runs (22 atoms, spin-polarised): from 21 s to 25 s (both of those: 30 k-points) on 4 vCPUs (AMD EPYC), summing to 93 s.", "PBEsol+U single point (22 atoms, 144 k-points, spin-polarised): 31 s on 16 vCPUs (AMD EPYC).", "PBEsol+U search for the lowest filling of the orbitals, 2 runs (22 atoms, 9 k-points, spin-polarised, light settings): 18 to 27 s each on 4 vCPUs (AMD EPYC).", "PBEsol+U relaxation (22 atoms, 30 k-points, spin-polarised, 8 steps): 22 s on 16 vCPUs (AMD EPYC).", "PBEsol+U single point with band energies, 3 runs (22 atoms, 144 k-points, spin-polarised): from 34 s (bands at 10 k-points) to 42 s (bands at 79 k-points) on 16 vCPUs (AMD EPYC), summing to 1.9 min.", "PBEsol+U DFPT permittivity and Born charges with their ground state (22 atoms, 48 k-points, 360-point k-mesh for the field's response in a reduced basis, spin-polarised): 5.7 min on 32 vCPUs (AMD EPYC).", "phonopy, phonon spectrum and thermal properties from given force constants (22 atoms): 16 s on 4 vCPUs (Intel Xeon).", "phonopy, phonon spectrum and thermal properties from given force constants (22 atoms): 66 s on 1 vCPU (Intel Xeon).", "phonopy, phonon density of states from given force constants (22 atoms): 20 s on 1 vCPU (Intel Xeon).", "phonopy, phonon dispersion from given force constants (22 atoms): 1 s on 1 vCPU (Intel Xeon).", "Together these used 95 vCPU-hours."]}}